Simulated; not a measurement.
{"formula": "CuAu3Ge", "space_group": "P2_1/m", "property": "band gap", "method": {"name": "HSE06, without phonons or spin–orbit coupling", "program": "dft", "known_error": "In our tests HSE06 closed several narrow gaps, of up to 0.3 eV, and an optical one of 0.75 eV. A zero can also be false where the real crystal has a lower symmetry."}, "structure": {"cell": {"a": 5.07, "b": 4.478, "c": 7.686, "beta": 108.77}, "sites": [["Cu", "2e", 0.1834, 0.25, 0.2864], ["Au", "2e", 0.0223, 0.25, 0.8979], ["Au", "2e", 0.6023, 0.25, 0.1222], ["Au", "2e", 0.821, 0.25, 0.5072], ["Ge", "2e", 0.4595, 0.25, 0.6945]], "relaxed_in": "r²SCAN", "starting_structure": "a calculated one from the Alexandria database"}, "values": {"band_gap_eV": 0.0, "band_gap_with_spin_orbit_eV": null}, "ground_state": {"method": "r²SCAN", "program": "dft", "energy_above_hull_meV_per_atom": 102, "band_gap_eV": 0.0, "band_gap_with_spin_orbit_eV": 0.0, "magnetic_order": "none"}, "notes_on_the_results": {"notes": ["HSE06 with spin–orbit coupling wasn't run, since so plain a metal would have no gap with it either.", "The remaining notes are on the crystal's structure and ground state.", "The crystal's relaxation began in space group P-1 with 10 atoms in the primitive cell, and ended within 0.03 Å of the higher symmetry of space group P2_1/m."]}, "run_times": {"this_property": ["HSE06 single point with band energies (10 atoms, 108 k-points, bands at 11 k-points): 1.8 min on 16 vCPUs (Intel Xeon)."]}}